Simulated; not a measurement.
{"formula": "K2Ni2PuS4", "space_group": "C2/m", "property": "orbital make-up of the electronic states", "method": {"name": "r²SCAN, with Löwdin's projections of the states", "program": "our DFT code", "known_error": "In our tests on 61 crystals, our DFT code and VASP agreed within 0.05 eV on a centre and 1 point on a share nine times in ten, but another choice of orbitals often changes a share by 10 to 60% of itself, and typically moves a centre by 0.1 eV, or by 0.3 for an early metal's d and 0.7 for a metal's p."}, "notes": ["Our DFT code projects the states on free atoms' orbitals, made orthogonal by Löwdin's method, and our own script averages over energy, so counts and shares are approximate.", "A shell's centre is the mean energy of the middle 80% of its filled states, over all its element's atoms, and its marks are the means around their 10% and 90% points. Its count includes its share of the bonds, so a formally empty shell has one too.", "Energies are from the Fermi level, and states are counted down to −12 eV, or −17 for K 3p, Pu 6d and S 3p. A shell may have gaps between its marks, so its centre is a mean and needn't be a level. Weight in a distant band can pull a mark far out, and the centre too.", "In reality the 5f states of Pu are much changed by spin–orbit coupling and by correlation, which are left out, so their figures are only a rough guide.", "Densities of states are of both spins, and are converged to about 5%, except beside narrow peaks and in dips. Those at the Fermi level are averaged over about 0.1 eV, so beside a steep edge they take in its tail.", "The empty d shell of K isn't projected on, though those of Ca, Sr and Ba are. So the other atoms' figures take in part of that weight, and can read up to about a fifth higher than they would beside one of those three.", "The rest of the states lies in shells that aren't named, such as most elements' outer s, or in no orbital, as between the atoms. Most metals' empty p shells aren't projected on, so their neighbours' counts and shares take in part of that weight.", "The d shell of Pu is wide enough to take in part of the neighbours' states, so its weight in the filled states and at the Fermi level can be too high.", "The remaining notes are on the crystal's structure and ground state.", "A partly filled 5f shell has several states in r²SCAN, and a calculation can end in one that is up to 0.1 eV per atom above the lowest, with another gap and another ranking of the magnetic orders. In our tests, r²SCAN's volumes for metals with moments on plutonium ran from 6% too small to 10% too large.", "The ground state's moments on plutonium are the spins alone, without the orbital moments that spin–orbit coupling brings. The real moments on plutonium, and their order, may be quite different, and in many such metals they vanish.", "DFT can miss strong correlation in the 5f bands of plutonium, so the real states at the Fermi level may be quite different.", "r²SCAN can give a metal moments that are too large, or that the real one lacks, and can choose the wrong order."], "caution": "The crystal's structure or ground state is in some doubt; see the notes after the results.", "structure": {"cell": {"a": 14.364, "b": 3.906, "c": 7.558, "beta": 110.3}, "sites": [["K", "4i", 0.1322, 0, 0.5569], ["Ni", "4i", 0.3148, 0, 0.0126], ["Pu", "2a", 0, 0, 0], ["S", "4i", 0.2026, 0, 0.1649], ["S", "4i", 0.4737, 0, 0.2308]], "relaxed_in": "r²SCAN", "starting_structure": "a calculated one from the Alexandria database"}, "values": {"filled_shells": {"K 3p": {"electrons_per_atom": 6.0, "centre_eV": -14.73, "lower_mark_eV": -14.9, "upper_mark_eV": -14.4}, "Ni 3d": {"electrons_per_atom": 8.7, "centre_eV": -2.23, "lower_mark_eV": -4.4, "upper_mark_eV": -0.8}, "Pu 6d": {"electrons_per_atom": 2.4, "centre_eV": null, "lower_mark_eV": null, "upper_mark_eV": -1.5}, "Pu 5f": {"electrons_per_atom": 5.3, "centre_eV": -1.08, "lower_mark_eV": -2.5, "upper_mark_eV": -0.2}, "S 3p": {"electrons_per_atom": 4.8, "centre_eV": -3.69, "lower_mark_eV": -5.4, "upper_mark_eV": -1.4}}, "states_at_the_fermi_level_per_eV_per_atom": 0.45, "mean_states_per_eV_per_atom_in_ranges_from_the_fermi_level": {"−1.5 to 0 eV": 1.01, "−0.3 to 0 eV": 0.53, "0 to 0.3 eV": 0.42, "0 to 1.5 eV": 0.37}, "shares_at_the_fermi_level_percent": {"Pu 5f": 50, "Ni 3d": 35, "S 3p": 9, "Pu 6d": 3, "the rest": 3}, "states_at_the_fermi_level_per_eV_per_atom_of_its_element": {"Ni 3d": 0.7, "Pu 6d": 0.13, "Pu 5f": 2.01, "S 3p": 0.096}}, "ground_state": {"method": "r²SCAN", "program": "our DFT code", "energy_above_hull_meV_per_atom": 33, "magnetic_order": "antiferromagnetic", "kind_of_order_is_decided_in_this_method": false}, "notes_on_the_results": {"notes": ["Part of Pu 6d lies far down, among the s bands, which pull its lower mark down to −13.4 eV, and can pull its centre too, which comes out at −5.50 eV, so neither is given as a value.", "Within 1.5 eV of the Fermi level the density of states, per eV and atom and averaged over about 0.1 eV, is highest (2.01) at −1.20 eV. It stays above half of that from −1.58 to −0.98 eV, which reaches beyond those 1.5 eV. Unaveraged, it is under 0.002, as in a gap or a very light band, from about +1.28 to +1.58 eV.", "The remaining notes are on the crystal's structure and ground state.", "The magnetic order is undecided, since the lowest states are too close to rank with confidence."]}, "run_times": {"this_property": ["Our DFT code, r²SCAN single point with density of states (18 atoms, 10×10×10 k-mesh, 18×18×18 k-mesh for the density of states, spin-polarised): 18 min on 16 vCPUs (Intel Xeon)."]}}